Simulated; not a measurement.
{"formula": "Sr2Au3ZnIn4", "space_group": "P-4m2", "property": "optical response and colour of a metal", "method": {"name": "r²SCAN", "program": "dft", "known_error": "In our tests on 21 metals, its reflectance near 633 nm missed the measured one by 4 percentage points in the median, but by 19 to 28 in copper, TiN and AuAl₂, and in an earlier test by 38 in VN."}, "notes": ["The spectrum is that of independent particles, without local fields or spin–orbit coupling. The free electrons' damping isn't calculated, but taken as 0.1 eV. The transitions between bands are smeared by 0.1 eV, and their lifetimes, which would smooth peaks and dips, are left out.", "A reflectance is a flat surface's at normal incidence, and the colour is that of its mirror reflection in daylight. They and ε are means over polarisations. The film is free-standing and has that mean ε, and the sunlight is AM1.5G. The sphere is far smaller than the wavelength, and a value for a range is a mean over photon energy. The dip is the lowest clear local minimum from 390 to 750 nm, and its place is only rough.", "r²SCAN puts the filled d bands of Au too high, so any transitions from them begin too low, in a true metal by some tenths of an eV.", "The lowest plasmon is taken as the first energy at which ε₁ rises through zero with an ε₂ under 2, or under 5 if that zero is sharp. The strongest peak of energy loss can lie far higher. Over 8 eV ε₁ often grazes zero, so the plasmon can be many eV wide, and another zero could have counted. Its energy hasn't been tested against measurement."], "structure": {"cell": {"a": 4.618, "c": 11.572}, "sites": [["Sr", "2g", 0, 0.5, 0.2446], ["Au", "1a", 0, 0, 0], ["Au", "2g", 0, 0.5, 0.6382], ["Zn", "1b", 0.5, 0.5, 0], ["In", "1c", 0.5, 0.5, 0.5], ["In", "1d", 0, 0, 0.5], ["In", "2g", 0, 0.5, 0.8724]], "relaxed_in": "r²SCAN", "starting_structure": "a calculated one from the Alexandria database"}, "values": {"unscreened_plasma_energy_of_free_electrons_eV": 5.51, "least_unscreened_plasma_energy_over_polarisations_eV": 4.94, "polarisation_of_plasmon_and_onset": "across c", "lowest_plasmon_eV": 10.69, "interband_onset_eV": null, "reflectance_percent": {"450 nm": 51, "550 nm": 70, "633 nm": 70, "650 nm": 69}, "permittivity_at_633_nm": {"ε1": -15, "ε2": 20}, "dip_in_reflectance": {"wavelength_nm": 410, "reflectance_percent": 43}, "interband_ε2": {"0.5 eV": 51, "0.75 eV": 27, "1 eV": 28, "1.25 eV": 20, "1.5 eV": 18, "2 eV": 17, "3 eV": 7.5, "5 eV": 4.8}, "plasmonic_quality_−ε1/ε2_at_633_nm": 0.75, "colour_CIELAB": {"L*": 87, "a*": -6, "b*": 15, "C*": 16}, "sunlight_absorbed_by_an_opaque_piece_percent": 32, "daylight_through_a_10_nm_film_percent": 31, "width_of_hyperbolic_range_eV": 0.0, "absorption_of_a_small_sphere_in_water_um2_per_um3": {"400 to 700 nm": 26, "700 to 1350 nm": 5.5}, "mean_interband_ε2_from_800_to_2500_nm": 26}, "ground_state": {"method": "r²SCAN", "program": "dft", "energy_above_hull_meV_per_atom": 33, "magnetic_order": "none"}, "notes_on_the_results": {"notes": ["The free electrons' plasma energy is 5.51 eV (5.8 across c and 4.9 along c). The plasmon is given for light polarised across c, where the crystal conducts best. With the transitions between bands, the lowest plasmon lies at 10.69 eV, where that polarisation's ε₁ rises through zero and ε₂, with the free electrons' part, is 0.93.", "Up to 8 eV, the mean ε₂ of the transitions between bands has local peaks of 24 at 1.8 eV and 8.7 at 3.4 eV. For light polarised across c, the ε₂ of the transitions between bands is already over 1 at 0.3 eV, the lowest energy that is looked at, so no onset is given. A clear window, in which it stays under 1 just above the plasmon, is looked for only where the plasmon lies under 5 eV.", "At 633 nm, depending on the polarisation, it reflects 72% across c and 66% along c, a contrast of 6 points.", "The absorption of a small sphere of it in water has no strong, clear peak between 0.5 and 5 eV, but rises to 99 μm² per μm³ by 5 eV. The sphere's plasmon needs ε₁ near −3.5 and a small ε₂.", "From 2.84 eV to 3.15 eV, ε₁ is negative for one polarisation and positive for another. But to count as hyperbolic it has to be larger in size than ε₂ in both, and no such range is 0.05 eV wide. Within that stretch it comes nearest at 2.92 eV, where ε is −3.2 + 6.7i across c and 0.47 + 7.4i along c."]}, "run_times": {"this_property": ["r²SCAN single point with independent-particle optics (10 atoms, 256 k-points, 128-point k-mesh for the optics, 153 bands, k·p interpolation between the k-points): 2.5 min on 4 vCPUs (AMD EPYC)."]}}